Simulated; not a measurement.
{"formula": "CaPtTeO6", "space_group": "P312", "property": "electronic permittivity and Born charges", "method": {"name": "HSE06 perturbation theory, with the ions held, on the structure from r²SCAN", "program": "dft", "known_error": "In our tests of HSE06 on 19 crystals without moments, the electronic permittivity was typically 2% from the measured one, and at worst 35% too low."}, "notes": ["The indices and the reflectance, at normal incidence, hold well below the gap and above the vibrations, and the polarisability is by Clausius and Mossotti's relation. A single permittivity is a mean over directions, and the single index and the reflectance follow from the mean electronic permittivity. The principal indices are listed lowest first, and the birefringence is their spread.", "Tensors have x along a and y in the plane of a and b, and a Born tensor is that of the atom at its site's listed position, with a row for each direction of the field.", "The structure's stability wasn't tested in HSE06.", "The values leave out spin–orbit coupling.", "The remaining notes are on the crystal's structure and ground state.", "In our tests on compounds of Rh, Ir, Pd, Pt or Au with oxygen or a halogen, the gap in r²SCAN was typically 30 to 50% narrower than HSE06's, which may itself be too wide."], "structure": {"cell": {"a": 5.204, "c": 5.017}, "sites": [["Ca", "1a", 0, 0, 0], ["Pt", "1d", "1/3", "2/3", 0.5], ["Te", "1f", "2/3", "1/3", 0.5], ["O", "6l", 0.3677, 0.0099, 0.7133]], "relaxed_in": "r²SCAN", "starting_structure": "a calculated one, made by putting other elements into a structure from the Materials Project or the Crystallography Open Database and relaxing it with the learned potential PET-OMat"}, "values": {"electronic_permittivity": 3.97, "refractive_index": 1.99, "principal_refractive_indices": [1.736, 2.109, 2.109], "birefringence": 0.374, "reflectance_below_the_gap": 0.11, "electronic_polarisability_Å3_per_formula_unit": 14.0, "electronic_permittivity_tensor": [[4.45, 0, 0], [0, 4.45, 0], [0, 0, 3.01]], "born_charges_e": [{"site": "Ca", "mean": 2.75, "tensor": [[2.51, 0, 0], [0, 2.51, 0], [0, 0, 3.22]]}, {"site": "Pt", "mean": 2.7, "tensor": [[3.33, 0, 0], [0, 3.33, 0], [0, 0, 1.44]]}, {"site": "Te", "mean": 4.81, "tensor": [[5.87, 0, 0], [0, 5.87, 0], [0, 0, 2.69]]}, {"site": "O", "mean": -1.71, "tensor": [[-1.41, 0.53, 0.48], [0.09, -2.49, -0.2], [0.49, -0.12, -1.23]]}]}, "ground_state": {"method": "r²SCAN", "program": "dft", "energy_above_hull_meV_per_atom": 0, "magnetic_order": "none"}, "run_times": {"this_property": ["HSE06 single point (9 atoms, 4×4×4 k-mesh): 14 s on 16 vCPUs (AMD EPYC).", "HSE06 DFPT permittivity and Born charges with their ground state (9 atoms, 4×4×4 k-mesh, further k-points of its own for the field's response): 32 s on 16 vCPUs (AMD EPYC).", "Together these used 12 vCPU-minutes."]}}